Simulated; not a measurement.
{"material": "amorphous Zr₀.₉Ti₀.₁O₁.₂₂N₀.₅₂ on GaN", "family": "amorphous insulators on GaN and silicon carbide", "design": {"channel": "GaN", "host": "Zr", "guest": "Ti", "share": 0.1, "nitrogen": 0.3}, "what": "one periodic stack of amorphous Zr₀.₉Ti₀.₁O₁.₂₂N₀.₅₂ and GaN(0001), with two interfaces", "formula": "Ga120Ti4Zr36H18N144O53", "method": "Quenched from the melt with the learned potential PET-MAD, and partly relaxed in r²SCAN with the channel's inner planes held. The barriers use this stack's line-up, HSE06 edges for the channel, and dielectric-dependent PBE0 edges for the vibrating glass. The channel is two mirrored halves, whose backs are capped with hydrogen and face each other across a gap.", "check_against_measurements": {"summary": "Barriers for holes were compared with 18 photoemission values from three groups, mostly of simple oxides on GaN. A change of insulator within one group's values was 0.63 eV off, against 1.03 eV for predicting no change, but among the metal oxides alone it was hardly better than predicting no change. Barriers for electrons failed the same check (1.6 eV off, no better than no change), and oxynitrides, the interface's own dipole and the other properties are unchecked.", "properties": {"barrier for holes": {"bar": "missed, with an error in a change of 0.63 eV, where 0.5 was allowed and predicting no change gives 1.03", "least_change_taken_as_resolved": "0.65 eV"}}, "failed": {"barrier for electrons": "an error in a change of 1.63 eV, against a bar of 0.50 and 1.60 for predicting no change"}}, "known_limit": "Against 12 measured cases on GaN and SiC, ten of this method's conduction edges were within about 0.8 eV, as often high as low. MgO's was about 3 eV too low, and that of an oxide of Al and Ti 1.5 eV too high. So a change in the barrier for electrons between insulators was no better than predicting none.", "caveats": ["By our own rule, a cell is partly crystallised if its cations' strongest Bragg peak is over half a perfect crystal's. Glassy ones have 0.15 to 0.4 of it, and some lie between.", "The hybrid's gaps of these glasses can miss those of real films by about 2 eV either way. Silica's is 9.9 eV against a measured 8.9 (Afanas'ev and Stesmans, 2000), and MgO's barriers on GaN are 2.3 eV for holes and 0.1 for electrons, against a measured 1.2 and 2.8 (Supardan and colleagues, 2019)."], "against_photoemission": "This very pair wasn't compared. In the check's ZrO₂ on GaN, the insulator's conduction edge over the channel's valence edge is 0.32 eV below one group's measured value, and the barrier for holes is 0.75 eV above one group's measured value. Nitrogen moves the valence edge, and this design may miss by another amount.", "quench_ps": 13.8, "partly_crystallised": false, "strongest_bragg_peak_of_the_cations": 0.317, "barriers_ev": {"electrons": 0.697, "holes": -0.018}, "r2scan_gap_at_one_k_point_ev": 1.798, "largest_force_left_ev_angstrom": 0.048, "structure_from_learned_potential": {"lattice_angstrom": [[9.567, 5.524, 0.0], [-9.567, 5.524, 0.0], [0.0, 0.0, 44.812]], "sites_fractional": [["Ga", 0.9966, 0.5008, 0.6247], ["Ga", 0.1668, 0.836, 0.6264], ["Ga", 0.0008, 0.0039, 0.6268], ["Ga", 0.1641, 0.3392, 0.6264], ["Ga", 0.3303, 0.669, 0.6283], ["Ga", 0.337, 0.1683, 0.6264], ["Ga", 0.5012, 0.5041, 0.6227], ["Ga", 0.6662, 0.8324, 0.6267], ["Ga", 0.5014, 0.0008, 0.6275], ["Ga", 0.6682, 0.3333, 0.6263], ["Ga", 0.8294, 0.666, 0.6274], ["Ga", 0.8304, 0.1654, 0.6271], ["N", 0.1645, 0.6681, 0.6116], ["N", 0.3356, 0.0026, 0.6119], ["N", 0.169, 0.1709, 0.6132], ["N", 0.3309, 0.5039, 0.6116], ["N", 0.4993, 0.8331, 0.6128], ["N", 0.5015, 0.3346, 0.6115], ["N", 0.6687, 0.6703, 0.611], ["N", 0.8332, 0.0001, 0.6125], ["N", 0.6661, 0.1651, 0.6119], ["N", 0.831, 0.502, 0.6114], ["N", 0.9979, 0.8351, 0.6127], ["N", 0.9955, 0.3317, 0.6118], ["Ga", 0.1669, 0.6671, 0.5683], ["Ga", 0.334, 0.0003, 0.5684], ["Ga", 0.1672, 0.1672, 0.5687], ["Ga", 0.3324, 0.501, 0.5681], ["Ga", 0.4996, 0.8331, 0.5689], ["Ga", 0.5004, 0.3329, 0.568], ["Ga", 0.668, 0.668, 0.5678], ["Ga", 0.8333, 0.9999, 0.5686], ["Ga", 0.6666, 0.1661, 0.5684], ["Ga", 0.8328, 0.5005, 0.5681], ["Ga", 0.9996, 0.8333, 0.5688], ["Ga", 0.999, 0.3327, 0.5682], ["N", 0.0, 0.5, 0.5539], ["N", 0.1667, 0.8333, 0.5539], ["N", 0.0, 0.0, 0.5539], ["N", 0.1667, 0.3333, 0.5539], ["N", 0.3333, 0.6667, 0.5539], ["N", 0.3333, 0.1667, 0.5539], ["N", 0.5, 0.5, 0.5539], ["N", 0.6667, 0.8333, 0.5539], ["N", 0.5, 0.0, 0.5539], ["N", 0.6667, 0.3333, 0.5539], ["N", 0.8333, 0.6667, 0.5539], ["N", 0.8333, 0.1667, 0.5539], ["Ga", 0.0, 0.5, 0.5102], ["Ga", 0.1667, 0.8333, 0.5102], ["Ga", 0.0, 0.0, 0.5102], ["Ga", 0.1667, 0.3333, 0.5102], ["Ga", 0.3333, 0.6667, 0.5102], ["Ga", 0.3333, 0.1667, 0.5102], ["Ga", 0.5, 0.5, 0.5102], ["Ga", 0.6667, 0.8333, 0.5102], ["Ga", 0.5, 0.0, 0.5102], ["Ga", 0.6667, 0.3333, 0.5102], ["Ga", 0.8333, 0.6667, 0.5102], ["Ga", 0.8333, 0.1667, 0.5102], ["N", 0.1667, 0.6667, 0.4959], ["N", 0.3333, 1.0, 0.4959], ["N", 0.1667, 0.1667, 0.4959], ["N", 0.3333, 0.5, 0.4959], ["N", 0.5, 0.8333, 0.4959], ["N", 0.5, 0.3333, 0.4959], ["N", 0.6667, 0.6667, 0.4959], ["N", 0.8333, 1.0, 0.4959], ["N", 0.6667, 0.1667, 0.4959], ["N", 0.8333, 0.5, 0.4959], ["N", 0.0, 0.8333, 0.4959], ["N", 1.0, 0.3333, 0.4959], ["Ga", 0.1667, 0.6667, 0.4522], ["Ga", 0.3333, 1.0, 0.4522], ["Ga", 0.1667, 0.1667, 0.4522], ["Ga", 0.3333, 0.5, 0.4522], ["Ga", 0.5, 0.8333, 0.4522], ["Ga", 0.5, 0.3333, 0.4522], ["Ga", 0.6667, 0.6667, 0.4522], ["Ga", 0.8333, 1.0, 0.4522], ["Ga", 0.6667, 0.1667, 0.4522], ["Ga", 0.8333, 0.5, 0.4522], ["Ga", 0.0, 0.8333, 0.4522], ["Ga", 1.0, 0.3333, 0.4522], ["N", 0.0, 0.5, 0.438], ["N", 0.1667, 0.8333, 0.438], ["N", 0.0, 0.0, 0.438], ["N", 0.1667, 0.3333, 0.438], ["N", 0.3333, 0.6667, 0.438], ["N", 0.3333, 0.1667, 0.438], ["N", 0.5, 0.5, 0.438], ["N", 0.6667, 0.8333, 0.438], ["N", 0.5, 0.0, 0.438], ["N", 0.6667, 0.3333, 0.438], ["N", 0.8333, 0.6667, 0.438], ["N", 0.8333, 0.1667, 0.438], ["Ga", 0.0, 0.5, 0.3943], ["Ga", 0.1667, 0.8333, 0.3943], ["Ga", 0.0, 0.0, 0.3943], ["Ga", 0.1667, 0.3333, 0.3943], ["Ga", 0.3333, 0.6667, 0.3943], ["Ga", 0.3333, 0.1667, 0.3943], ["Ga", 0.5, 0.5, 0.3943], ["Ga", 0.6667, 0.8333, 0.3943], ["Ga", 0.5, 0.0, 0.3943], ["Ga", 0.6667, 0.3333, 0.3943], ["Ga", 0.8333, 0.6667, 0.3943], ["Ga", 0.8333, 0.1667, 0.3943], ["N", 0.1667, 0.6667, 0.38], ["N", 0.3333, 1.0, 0.38], ["N", 0.1667, 0.1667, 0.38], ["N", 0.3333, 0.5, 0.38], ["N", 0.5, 0.8333, 0.38], ["N", 0.5, 0.3333, 0.38], ["N", 0.6667, 0.6667, 0.38], ["N", 0.8333, 1.0, 0.38], ["N", 0.6667, 0.1667, 0.38], ["N", 0.8333, 0.5, 0.38], ["N", 0.0, 0.8333, 0.38], ["N", 1.0, 0.3333, 0.38], ["H", 0.3333, 1.0, 0.3572], ["H", 0.1667, 0.1667, 0.3572], ["H", 0.3333, 0.5, 0.3572], ["H", 0.5, 0.8333, 0.3572], ["H", 0.6667, 0.6667, 0.3572], ["H", 0.6667, 0.1667, 0.3572], ["H", 0.8333, 0.5, 0.3572], ["H", 0.0, 0.8333, 0.3572], ["H", 1.0, 0.3333, 0.3572], ["Ga", 0.004, 0.4986, 0.998], ["Ga", 0.1699, 0.8366, 0.9986], ["Ga", 0.0074, 0.0042, 0.9995], ["Ga", 0.172, 0.3413, 0.998], ["Ga", 0.3353, 0.6705, 0.0003], ["Ga", 0.3361, 0.1694, 0.0072], ["Ga", 0.4999, 0.5071, 1.0], ["Ga", 0.671, 0.8364, 0.0084], ["Ga", 0.5062, 0.0067, 0.0013], ["Ga", 0.6757, 0.3372, 0.9985], ["Ga", 0.8433, 0.6702, 0.9989], ["Ga", 0.8378, 0.1693, 0.9987], ["N", 0.1676, 0.6692, 0.0135], ["N", 0.3348, 0.0017, 0.0152], ["N", 0.1708, 0.1737, 0.0143], ["N", 0.3362, 0.5055, 0.0152], ["N", 0.5032, 0.8364, 0.0152], ["N", 0.5056, 0.3395, 0.0124], ["N", 0.6729, 0.6685, 0.0144], ["N", 0.8399, 0.0031, 0.0144], ["N", 0.6729, 0.1718, 0.0152], ["N", 0.8387, 0.5029, 0.0139], ["N", 0.0055, 0.8372, 0.0145], ["N", 0.0036, 0.334, 0.0143], ["Ga", 0.1656, 0.6663, 0.0573], ["Ga", 0.3327, 0.9982, 0.0589], ["Ga", 0.1656, 0.1681, 0.0584], ["Ga", 0.3328, 0.5002, 0.058], ["Ga", 0.4984, 0.8331, 0.0591], ["Ga", 0.503, 0.3357, 0.0581], ["Ga", 0.668, 0.6653, 0.0587], ["Ga", 0.8362, 0.003, 0.0587], ["Ga", 0.6684, 0.168, 0.058], ["Ga", 0.8349, 0.5003, 0.0573], ["Ga", 0.0008, 0.8335, 0.0576], ["Ga", 0.0006, 0.3341, 0.0574], ["N", 0.0, 0.5, 0.0722], ["N", 0.1667, 0.8333, 0.0722], ["N", 0.0, 0.0, 0.0722], ["N", 0.1667, 0.3333, 0.0722], ["N", 0.3333, 0.6667, 0.0722], ["N", 0.3333, 0.1667, 0.0722], ["N", 0.5, 0.5, 0.0722], ["N", 0.6667, 0.8333, 0.0722], ["N", 0.5, 0.0, 0.0722], ["N", 0.6667, 0.3333, 0.0722], ["N", 0.8333, 0.6667, 0.0722], ["N", 0.8333, 0.1667, 0.0722], ["Ga", 0.0, 0.5, 0.1159], ["Ga", 0.1667, 0.8333, 0.1159], ["Ga", 0.0, 0.0, 0.1159], ["Ga", 0.1667, 0.3333, 0.1159], ["Ga", 0.3333, 0.6667, 0.1159], ["Ga", 0.3333, 0.1667, 0.1159], ["Ga", 0.5, 0.5, 0.1159], ["Ga", 0.6667, 0.8333, 0.1159], ["Ga", 0.5, 0.0, 0.1159], ["Ga", 0.6667, 0.3333, 0.1159], ["Ga", 0.8333, 0.6667, 0.1159], ["Ga", 0.8333, 0.1667, 0.1159], ["N", 0.1667, 0.6667, 0.1302], ["N", 0.3333, 1.0, 0.1302], ["N", 0.1667, 0.1667, 0.1302], ["N", 0.3333, 0.5, 0.1302], ["N", 0.5, 0.8333, 0.1302], ["N", 0.5, 0.3333, 0.1302], ["N", 0.6667, 0.6667, 0.1302], ["N", 0.8333, 1.0, 0.1302], ["N", 0.6667, 0.1667, 0.1302], ["N", 0.8333, 0.5, 0.1302], ["N", 0.0, 0.8333, 0.1302], ["N", 1.0, 0.3333, 0.1302], ["Ga", 0.1667, 0.6667, 0.1739], ["Ga", 0.3333, 1.0, 0.1739], ["Ga", 0.1667, 0.1667, 0.1739], ["Ga", 0.3333, 0.5, 0.1739], ["Ga", 0.5, 0.8333, 0.1739], ["Ga", 0.5, 0.3333, 0.1739], ["Ga", 0.6667, 0.6667, 0.1739], ["Ga", 0.8333, 1.0, 0.1739], ["Ga", 0.6667, 0.1667, 0.1739], ["Ga", 0.8333, 0.5, 0.1739], ["Ga", 0.0, 0.8333, 0.1739], ["Ga", 1.0, 0.3333, 0.1739], ["N", 0.0, 0.5, 0.1882], ["N", 0.1667, 0.8333, 0.1882], ["N", 0.0, 0.0, 0.1882], ["N", 0.1667, 0.3333, 0.1882], ["N", 0.3333, 0.6667, 0.1882], ["N", 0.3333, 0.1667, 0.1882], ["N", 0.5, 0.5, 0.1882], ["N", 0.6667, 0.8333, 0.1882], ["N", 0.5, 0.0, 0.1882], ["N", 0.6667, 0.3333, 0.1882], ["N", 0.8333, 0.6667, 0.1882], ["N", 0.8333, 0.1667, 0.1882], ["Ga", 0.0, 0.5, 0.2318], ["Ga", 0.1667, 0.8333, 0.2318], ["Ga", 0.0, 0.0, 0.2318], ["Ga", 0.1667, 0.3333, 0.2318], ["Ga", 0.3333, 0.6667, 0.2318], ["Ga", 0.3333, 0.1667, 0.2318], ["Ga", 0.5, 0.5, 0.2318], ["Ga", 0.6667, 0.8333, 0.2318], ["Ga", 0.5, 0.0, 0.2318], ["Ga", 0.6667, 0.3333, 0.2318], ["Ga", 0.8333, 0.6667, 0.2318], ["Ga", 0.8333, 0.1667, 0.2318], ["N", 0.1667, 0.6667, 0.2461], ["N", 0.3333, 1.0, 0.2461], ["N", 0.1667, 0.1667, 0.2461], ["N", 0.3333, 0.5, 0.2461], ["N", 0.5, 0.8333, 0.2461], ["N", 0.5, 0.3333, 0.2461], ["N", 0.6667, 0.6667, 0.2461], ["N", 0.8333, 1.0, 0.2461], ["N", 0.6667, 0.1667, 0.2461], ["N", 0.8333, 0.5, 0.2461], ["N", 0.0, 0.8333, 0.2461], ["N", 1.0, 0.3333, 0.2461], ["H", 0.3333, 1.0, 0.2689], ["H", 0.1667, 0.1667, 0.2689], ["H", 0.3333, 0.5, 0.2689], ["H", 0.5, 0.8333, 0.2689], ["H", 0.6667, 0.6667, 0.2689], ["H", 0.6667, 0.1667, 0.2689], ["H", 0.8333, 0.5, 0.2689], ["H", 0.0, 0.8333, 0.2689], ["H", 1.0, 0.3333, 0.2689], ["N", 0.5012, 0.9991, 0.6713], ["Zr", 0.6201, 0.6539, 0.6975], ["N", 0.0513, 0.942, 0.8882], ["O", 0.3242, 0.9934, 0.9024], ["O", 0.4437, 0.2046, 0.737], ["O", 0.4876, 0.4929, 0.7621], ["O", 0.6714, 0.8423, 0.8611], ["O", 0.9808, 0.4886, 0.6663], ["N", 0.1751, 0.8614, 0.6686], ["N", 0.5082, 0.9114, 0.784], ["O", 0.8295, 0.1414, 0.7892], ["N", 0.739, 0.5717, 0.7863], ["O", 0.9317, 0.7209, 0.8388], ["Zr", 0.4833, 0.0466, 0.8667], ["O", 0.694, 0.338, 0.9575], ["Zr", 0.8876, 0.2936, 0.8634], ["O", 0.1812, 0.685, 0.8385], ["O", 0.827, 0.1323, 0.6687], ["Zr", 0.8792, 0.313, 0.7593], ["O", 0.0039, 0.0108, 0.7767], ["O", 0.3187, 0.3141, 0.8957], ["Zr", 0.3249, 0.5377, 0.932], ["O", 0.3396, 0.6942, 0.9593], ["O", 0.6959, 0.1581, 0.8488], ["Zr", 0.9976, 0.174, 0.6964], ["Zr", 0.0909, 0.7796, 0.8646], ["Zr", 0.3335, 0.3534, 0.6862], ["O", 0.3523, 0.7271, 0.9025], ["O", 0.4996, 0.5171, 0.6636], ["N", 0.8375, 0.1591, 0.9571], ["O", 0.8459, 0.0324, 0.7218], ["Zr", 0.6426, 0.3129, 0.8257], ["Zr", 0.4661, 0.7166, 0.8692], ["O", 0.6126, 0.4631, 0.7107], ["Ti", 0.3298, 0.8826, 0.8123], ["O", 0.02, 0.6858, 0.9058], ["O", 0.8843, 0.0424, 0.8355], ["Zr", 0.5003, 0.0722, 0.7629], ["O", 0.0823, 0.3491, 0.7768], ["Zr", 0.821, 0.4945, 0.6917], ["N", 0.1951, 0.237, 0.7229], ["Zr", 0.679, 0.9518, 0.815], ["O", 0.469, 0.8743, 0.8413], ["Zr", 0.8439, 0.8024, 0.768], ["O", 0.496, 0.3322, 0.8], ["N", 0.8485, 0.3336, 0.9057], ["Zr", 0.5483, 0.5654, 0.8054], ["Zr", 0.864, 0.5083, 0.9278], ["N", 0.4822, 0.2362, 0.8625], ["Zr", 0.1939, 0.086, 0.7514], ["O", 0.4895, 0.0981, 0.8152], ["Zr", 0.0337, 0.1786, 0.8059], ["O", 0.6635, 0.8234, 0.6688], ["O", 0.6374, 0.5037, 0.8403], ["Zr", 0.3245, 0.1527, 0.8152], ["O", 0.5692, 0.0138, 0.9031], ["O", 0.5757, 0.7951, 0.7235], ["O", 0.9995, 0.7559, 0.7803], ["O", 0.2393, 0.7326, 0.7847], ["Ti", 0.3237, 0.8471, 0.6856], ["O", 0.5006, 0.5526, 0.9602], ["O", 0.9957, 0.4773, 0.9567], ["O", 0.3679, 0.198, 0.6691], ["Zr", 0.1571, 0.5324, 0.8068], ["Zr", 0.6768, 0.1616, 0.9363], ["N", 0.2639, 0.9631, 0.8449], ["Zr", 0.617, 0.4068, 0.7539], ["O", 0.2178, 0.5766, 0.7391], ["N", 0.6851, 0.5034, 0.908], ["N", 0.1607, 0.3518, 0.6694], ["O", 0.849, 0.4336, 0.8367], ["Zr", 0.1429, 0.5205, 0.6938], ["N", 0.076, 0.3621, 0.8376], ["Zr", 0.8785, 0.9652, 0.8787], ["O", 0.7982, 0.4214, 0.7351], ["Zr", 0.6746, 0.6473, 0.9324], ["O", 0.2381, 0.2402, 0.784], ["N", 0.8201, 0.6648, 0.6707], ["N", 0.1889, 0.1904, 0.8436], ["N", 0.6817, 0.3216, 0.6683], ["Zr", 0.0055, 0.3012, 0.9314], ["Ti", 0.8962, 0.6023, 0.8063], ["Zr", 0.5271, 0.1823, 0.6922], ["O", 0.0074, 0.0116, 0.6699], ["O", 0.9453, 0.1604, 0.8923], ["Zr", 0.3614, 0.8758, 0.9333], ["O", 0.7973, 0.7422, 0.7264], ["Zr", 0.5271, 0.4414, 0.8779], ["O", 0.3899, 0.5182, 0.714], ["Zr", 0.422, 0.7494, 0.7534], ["O", 0.8084, 0.8428, 0.9169], ["N", 0.396, 0.5218, 0.8481], ["Zr", 0.2757, 0.4156, 0.7523], ["Zr", 0.1396, 0.7554, 0.7479], ["O", 0.034, 0.6438, 0.7122], ["O", 0.982, 0.33, 0.7197], ["N", 0.2864, 0.9996, 0.7804], ["Zr", 0.2508, 0.1154, 0.8806], ["O", 0.0874, 0.9024, 0.7297], ["N", 0.1868, 0.3713, 0.9571], ["Zr", 0.6733, 0.982, 0.6977], ["O", 0.0367, 0.0058, 0.9597], ["O", 0.1823, 0.8502, 0.9569], ["Ti", 0.2231, 0.3704, 0.8629], ["O", 0.9775, 0.5033, 0.7846], ["O", 0.5074, 0.6088, 0.9031], ["Zr", 0.9999, 0.8369, 0.688], ["O", 0.6339, 0.1176, 0.7253], ["N", 0.8519, 0.6725, 0.9568], ["O", 0.1696, 0.4377, 0.8985], ["N", 0.3478, 0.8695, 0.7299], ["O", 0.6768, 0.2705, 0.7789], ["N", 0.5037, 0.0152, 0.9607], ["Zr", 0.0103, 0.8547, 0.933], ["N", 0.6763, 0.783, 0.7956], ["O", 0.3494, 0.5743, 0.7894], ["N", 0.3024, 0.6795, 0.6706]]}, "structure_after_r2scan": {"lattice_angstrom": [[9.567, 5.524, 0.0], [-9.567, 5.524, 0.0], [0.0, 0.0, 44.812]], "sites_fractional": [["Ga", 0.9965, 0.4983, 0.6247], ["Ga", 0.1659, 0.8338, 0.6263], ["Ga", 1.0, 0.001, 0.6266], ["Ga", 0.1632, 0.336, 0.6263], ["Ga", 0.3292, 0.6664, 0.6282], ["Ga", 0.3368, 0.1661, 0.6261], ["Ga", 0.4998, 0.5017, 0.6228], ["Ga", 0.6657, 0.8303, 0.6263], ["Ga", 0.5003, 0.9982, 0.6273], ["Ga", 0.6676, 0.3304, 0.6263], ["Ga", 0.8281, 0.6631, 0.6274], ["Ga", 0.8294, 0.1624, 0.627], ["N", 0.1638, 0.666, 0.6115], ["N", 0.3351, 0.0005, 0.6118], ["N", 0.1686, 0.1681, 0.613], ["N", 0.3301, 0.5015, 0.6115], ["N", 0.4985, 0.8308, 0.6126], ["N", 0.5013, 0.3331, 0.6114], ["N", 0.6673, 0.6676, 0.6109], ["N", 0.8328, 0.9978, 0.6122], ["N", 0.6655, 0.1625, 0.6117], ["N", 0.8307, 0.4996, 0.6114], ["N", 0.9969, 0.8327, 0.6125], ["N", 0.9947, 0.3292, 0.6118], ["Ga", 0.1667, 0.6668, 0.5684], ["Ga", 0.334, 0.0001, 0.5684], ["Ga", 0.1671, 0.1669, 0.5688], ["Ga", 0.3323, 0.5008, 0.5682], ["Ga", 0.4995, 0.8329, 0.5689], ["Ga", 0.5005, 0.3329, 0.5681], ["Ga", 0.6678, 0.6676, 0.5678], ["Ga", 0.8332, 0.9997, 0.5686], ["Ga", 0.6665, 0.1657, 0.5684], ["Ga", 0.8328, 0.5003, 0.5682], ["Ga", 0.9994, 0.833, 0.5688], ["Ga", 0.9989, 0.3324, 0.5683], ["N", 0.0, 0.5, 0.5539], ["N", 0.1667, 0.8333, 0.5539], ["N", 0.0, 0.0, 0.5539], ["N", 0.1667, 0.3333, 0.5539], ["N", 0.3333, 0.6667, 0.5539], ["N", 0.3333, 0.1667, 0.5539], ["N", 0.5, 0.5, 0.5539], ["N", 0.6667, 0.8333, 0.5539], ["N", 0.5, 0.0, 0.5539], ["N", 0.6667, 0.3333, 0.5539], ["N", 0.8333, 0.6667, 0.5539], ["N", 0.8333, 0.1667, 0.5539], ["Ga", 0.0, 0.5, 0.5102], ["Ga", 0.1667, 0.8333, 0.5102], ["Ga", 0.0, 0.0, 0.5102], ["Ga", 0.1667, 0.3333, 0.5102], ["Ga", 0.3333, 0.6667, 0.5102], ["Ga", 0.3333, 0.1667, 0.5102], ["Ga", 0.5, 0.5, 0.5102], ["Ga", 0.6667, 0.8333, 0.5102], ["Ga", 0.5, 0.0, 0.5102], ["Ga", 0.6667, 0.3333, 0.5102], ["Ga", 0.8333, 0.6667, 0.5102], ["Ga", 0.8333, 0.1667, 0.5102], ["N", 0.1667, 0.6667, 0.4959], ["N", 0.3333, 1.0, 0.4959], ["N", 0.1667, 0.1667, 0.4959], ["N", 0.3333, 0.5, 0.4959], ["N", 0.5, 0.8333, 0.4959], ["N", 0.5, 0.3333, 0.4959], ["N", 0.6667, 0.6667, 0.4959], ["N", 0.8333, 1.0, 0.4959], ["N", 0.6667, 0.1667, 0.4959], ["N", 0.8333, 0.5, 0.4959], ["N", 0.0, 0.8333, 0.4959], ["N", 1.0, 0.3333, 0.4959], ["Ga", 0.1667, 0.6667, 0.4522], ["Ga", 0.3333, 1.0, 0.4522], ["Ga", 0.1667, 0.1667, 0.4522], ["Ga", 0.3333, 0.5, 0.4522], ["Ga", 0.5, 0.8333, 0.4522], ["Ga", 0.5, 0.3333, 0.4522], ["Ga", 0.6667, 0.6667, 0.4522], ["Ga", 0.8333, 1.0, 0.4522], ["Ga", 0.6667, 0.1667, 0.4522], ["Ga", 0.8333, 0.5, 0.4522], ["Ga", 0.0, 0.8333, 0.4522], ["Ga", 1.0, 0.3333, 0.4522], ["N", 0.0, 0.5, 0.438], ["N", 0.1667, 0.8333, 0.438], ["N", 0.0, 0.0, 0.438], ["N", 0.1667, 0.3333, 0.438], ["N", 0.3333, 0.6667, 0.438], ["N", 0.3333, 0.1667, 0.438], ["N", 0.5, 0.5, 0.438], ["N", 0.6667, 0.8333, 0.438], ["N", 0.5, 0.0, 0.438], ["N", 0.6667, 0.3333, 0.438], ["N", 0.8333, 0.6667, 0.438], ["N", 0.8333, 0.1667, 0.438], ["Ga", 0.0, 0.5, 0.3943], ["Ga", 0.1667, 0.8333, 0.3943], ["Ga", 0.0, 0.0, 0.3943], ["Ga", 0.1667, 0.3333, 0.3943], ["Ga", 0.3333, 0.6667, 0.3943], ["Ga", 0.3333, 0.1667, 0.3943], ["Ga", 0.5, 0.5, 0.3943], ["Ga", 0.6667, 0.8333, 0.3943], ["Ga", 0.5, 0.0, 0.3943], ["Ga", 0.6667, 0.3333, 0.3943], ["Ga", 0.8333, 0.6667, 0.3943], ["Ga", 0.8333, 0.1667, 0.3943], ["N", 0.1667, 0.6667, 0.38], ["N", 0.3333, 1.0, 0.38], ["N", 0.1667, 0.1667, 0.38], ["N", 0.3333, 0.5, 0.38], ["N", 0.5, 0.8333, 0.38], ["N", 0.5, 0.3333, 0.38], ["N", 0.6667, 0.6667, 0.38], ["N", 0.8333, 1.0, 0.38], ["N", 0.6667, 0.1667, 0.38], ["N", 0.8333, 0.5, 0.38], ["N", 0.0, 0.8333, 0.38], ["N", 1.0, 0.3333, 0.38], ["H", 0.3333, 1.0, 0.3572], ["H", 0.1667, 0.1667, 0.3572], ["H", 0.3333, 0.5, 0.3572], ["H", 0.5, 0.8333, 0.3572], ["H", 0.6667, 0.6667, 0.3572], ["H", 0.6667, 0.1667, 0.3572], ["H", 0.8333, 0.5, 0.3572], ["H", 0.0, 0.8333, 0.3572], ["H", 1.0, 0.3333, 0.3572], ["Ga", 0.0009, 0.4956, 0.9976], ["Ga", 0.1666, 0.8337, 0.9982], ["Ga", 0.0048, 0.0013, 0.9989], ["Ga", 0.1684, 0.3385, 0.9975], ["Ga", 0.3325, 0.6682, 0.0], ["Ga", 0.3336, 0.1671, 0.0065], ["Ga", 0.4963, 0.5043, 0.9998], ["Ga", 0.6686, 0.835, 0.0076], ["Ga", 0.5026, 0.004, 0.0006], ["Ga", 0.6726, 0.334, 0.9982], ["Ga", 0.8394, 0.6668, 0.9984], ["Ga", 0.8348, 0.1664, 0.9981], ["N", 0.1649, 0.6669, 0.0133], ["N", 0.3317, 0.9993, 0.0149], ["N", 0.1683, 0.171, 0.0141], ["N", 0.3331, 0.5032, 0.015], ["N", 0.5006, 0.8343, 0.015], ["N", 0.5032, 0.3373, 0.0124], ["N", 0.6695, 0.6665, 0.0141], ["N", 0.838, 0.001, 0.0143], ["N", 0.6698, 0.1688, 0.0149], ["N", 0.836, 0.4999, 0.0137], ["N", 0.0026, 0.8342, 0.0142], ["N", 0.0006, 0.3317, 0.0141], ["Ga", 0.1651, 0.666, 0.057], ["Ga", 0.3323, 0.998, 0.0586], ["Ga", 0.1653, 0.1679, 0.0581], ["Ga", 0.3323, 0.5, 0.0578], ["Ga", 0.4982, 0.833, 0.0588], ["Ga", 0.5026, 0.3353, 0.0578], ["Ga", 0.6678, 0.6652, 0.0583], ["Ga", 0.836, 0.0027, 0.0583], ["Ga", 0.6681, 0.1677, 0.0576], ["Ga", 0.8346, 0.5, 0.057], ["Ga", 0.0005, 0.8331, 0.0573], ["Ga", 0.0001, 0.3337, 0.0571], ["N", 0.0, 0.5, 0.0722], ["N", 0.1667, 0.8333, 0.0722], ["N", 0.0, 0.0, 0.0722], ["N", 0.1667, 0.3333, 0.0722], ["N", 0.3333, 0.6667, 0.0722], ["N", 0.3333, 0.1667, 0.0722], ["N", 0.5, 0.5, 0.0722], ["N", 0.6667, 0.8333, 0.0722], ["N", 0.5, 0.0, 0.0722], ["N", 0.6667, 0.3333, 0.0722], ["N", 0.8333, 0.6667, 0.0722], ["N", 0.8333, 0.1667, 0.0722], ["Ga", 0.0, 0.5, 0.1159], ["Ga", 0.1667, 0.8333, 0.1159], ["Ga", 0.0, 0.0, 0.1159], ["Ga", 0.1667, 0.3333, 0.1159], ["Ga", 0.3333, 0.6667, 0.1159], ["Ga", 0.3333, 0.1667, 0.1159], ["Ga", 0.5, 0.5, 0.1159], ["Ga", 0.6667, 0.8333, 0.1159], ["Ga", 0.5, 0.0, 0.1159], ["Ga", 0.6667, 0.3333, 0.1159], ["Ga", 0.8333, 0.6667, 0.1159], ["Ga", 0.8333, 0.1667, 0.1159], ["N", 0.1667, 0.6667, 0.1302], ["N", 0.3333, 1.0, 0.1302], ["N", 0.1667, 0.1667, 0.1302], ["N", 0.3333, 0.5, 0.1302], ["N", 0.5, 0.8333, 0.1302], ["N", 0.5, 0.3333, 0.1302], ["N", 0.6667, 0.6667, 0.1302], ["N", 0.8333, 1.0, 0.1302], ["N", 0.6667, 0.1667, 0.1302], ["N", 0.8333, 0.5, 0.1302], ["N", 0.0, 0.8333, 0.1302], ["N", 1.0, 0.3333, 0.1302], ["Ga", 0.1667, 0.6667, 0.1739], ["Ga", 0.3333, 1.0, 0.1739], ["Ga", 0.1667, 0.1667, 0.1739], ["Ga", 0.3333, 0.5, 0.1739], ["Ga", 0.5, 0.8333, 0.1739], ["Ga", 0.5, 0.3333, 0.1739], ["Ga", 0.6667, 0.6667, 0.1739], ["Ga", 0.8333, 1.0, 0.1739], ["Ga", 0.6667, 0.1667, 0.1739], ["Ga", 0.8333, 0.5, 0.1739], ["Ga", 0.0, 0.8333, 0.1739], ["Ga", 1.0, 0.3333, 0.1739], ["N", 0.0, 0.5, 0.1882], ["N", 0.1667, 0.8333, 0.1882], ["N", 0.0, 0.0, 0.1882], ["N", 0.1667, 0.3333, 0.1882], ["N", 0.3333, 0.6667, 0.1882], ["N", 0.3333, 0.1667, 0.1882], ["N", 0.5, 0.5, 0.1882], ["N", 0.6667, 0.8333, 0.1882], ["N", 0.5, 0.0, 0.1882], ["N", 0.6667, 0.3333, 0.1882], ["N", 0.8333, 0.6667, 0.1882], ["N", 0.8333, 0.1667, 0.1882], ["Ga", 0.0, 0.5, 0.2318], ["Ga", 0.1667, 0.8333, 0.2318], ["Ga", 0.0, 0.0, 0.2318], ["Ga", 0.1667, 0.3333, 0.2318], ["Ga", 0.3333, 0.6667, 0.2318], ["Ga", 0.3333, 0.1667, 0.2318], ["Ga", 0.5, 0.5, 0.2318], ["Ga", 0.6667, 0.8333, 0.2318], ["Ga", 0.5, 0.0, 0.2318], ["Ga", 0.6667, 0.3333, 0.2318], ["Ga", 0.8333, 0.6667, 0.2318], ["Ga", 0.8333, 0.1667, 0.2318], ["N", 0.1667, 0.6667, 0.2461], ["N", 0.3333, 1.0, 0.2461], ["N", 0.1667, 0.1667, 0.2461], ["N", 0.3333, 0.5, 0.2461], ["N", 0.5, 0.8333, 0.2461], ["N", 0.5, 0.3333, 0.2461], ["N", 0.6667, 0.6667, 0.2461], ["N", 0.8333, 1.0, 0.2461], ["N", 0.6667, 0.1667, 0.2461], ["N", 0.8333, 0.5, 0.2461], ["N", 0.0, 0.8333, 0.2461], ["N", 1.0, 0.3333, 0.2461], ["H", 0.3333, 1.0, 0.2689], ["H", 0.1667, 0.1667, 0.2689], ["H", 0.3333, 0.5, 0.2689], ["H", 0.5, 0.8333, 0.2689], ["H", 0.6667, 0.6667, 0.2689], ["H", 0.6667, 0.1667, 0.2689], ["H", 0.8333, 0.5, 0.2689], ["H", 0.0, 0.8333, 0.2689], ["H", 1.0, 0.3333, 0.2689], ["N", 0.4972, 0.9939, 0.6708], ["Zr", 0.6207, 0.649, 0.697], ["N", 0.0432, 0.9338, 0.888], ["O", 0.3155, 0.9811, 0.9009], ["O", 0.4398, 0.1943, 0.7363], ["O", 0.4816, 0.4818, 0.7616], ["O", 0.6625, 0.8314, 0.8599], ["O", 0.9806, 0.4833, 0.666], ["N", 0.1726, 0.8568, 0.6682], ["N", 0.5063, 0.9034, 0.7828], ["O", 0.8239, 0.1295, 0.7882], ["N", 0.7341, 0.5598, 0.7862], ["O", 0.922, 0.7154, 0.8384], ["Zr", 0.4759, 0.036, 0.8659], ["O", 0.6867, 0.3291, 0.9573], ["Zr", 0.8803, 0.2869, 0.863], ["O", 0.1577, 0.6688, 0.8376], ["O", 0.8235, 0.1251, 0.6682], ["Zr", 0.8738, 0.302, 0.759], ["O", 0.9986, 0.9991, 0.7761], ["O", 0.3109, 0.3037, 0.8956], ["Zr", 0.3174, 0.5301, 0.9318], ["O", 0.334, 0.6878, 0.959], ["O", 0.6884, 0.1512, 0.8484], ["Zr", 0.994, 0.1659, 0.6961], ["Zr", 0.0798, 0.7695, 0.8642], ["Zr", 0.331, 0.3459, 0.6866], ["O", 0.3433, 0.7188, 0.9019], ["O", 0.495, 0.5124, 0.6637], ["N", 0.8291, 0.149, 0.9566], ["O", 0.8417, 0.0248, 0.7211], ["Zr", 0.6354, 0.3041, 0.8254], ["Zr", 0.4588, 0.7072, 0.8689], ["O", 0.6082, 0.4574, 0.7105], ["Ti", 0.32, 0.8771, 0.8117], ["O", 0.0098, 0.6768, 0.9057], ["O", 0.8773, 0.029, 0.8347], ["Zr", 0.4984, 0.0637, 0.7632], ["O", 0.0758, 0.3387, 0.7763], ["Zr", 0.8201, 0.4881, 0.6917], ["N", 0.1904, 0.2264, 0.7223], ["Zr", 0.6716, 0.9377, 0.8143], ["O", 0.4587, 0.8628, 0.8405], ["Zr", 0.8404, 0.7918, 0.7681], ["O", 0.4891, 0.3214, 0.799], ["N", 0.8422, 0.3256, 0.9057], ["Zr", 0.539, 0.5536, 0.8051], ["Zr", 0.8563, 0.4987, 0.9277], ["N", 0.4718, 0.225, 0.8616], ["Zr", 0.1917, 0.0764, 0.751], ["O", 0.4815, 0.0881, 0.8148], ["Zr", 0.026, 0.1661, 0.8052], ["O", 0.6615, 0.818, 0.6681], ["O", 0.6267, 0.4915, 0.8402], ["Zr", 0.3177, 0.1448, 0.8151], ["O", 0.563, 0.0059, 0.9026], ["O", 0.5713, 0.7847, 0.7225], ["O", 0.995, 0.745, 0.78], ["O", 0.239, 0.723, 0.7847], ["Ti", 0.3209, 0.8415, 0.6858], ["O", 0.4919, 0.5432, 0.9599], ["O", 0.9897, 0.4704, 0.9567], ["O", 0.3692, 0.1934, 0.6684], ["Zr", 0.1495, 0.5223, 0.8066], ["Zr", 0.6681, 0.1517, 0.936], ["N", 0.2537, 0.9526, 0.844], ["Zr", 0.6123, 0.3981, 0.7539], ["O", 0.2107, 0.5713, 0.7392], ["N", 0.6779, 0.4948, 0.9077], ["N", 0.1588, 0.3443, 0.6691], ["O", 0.8426, 0.4251, 0.8363], ["Zr", 0.1426, 0.5136, 0.6939], ["N", 0.0673, 0.3493, 0.837], ["Zr", 0.8698, 0.9554, 0.878], ["O", 0.7902, 0.4081, 0.7342], ["Zr", 0.6663, 0.6374, 0.9323], ["O", 0.2309, 0.2283, 0.7835], ["N", 0.8177, 0.6593, 0.6704], ["N", 0.1818, 0.1805, 0.8431], ["N", 0.681, 0.3161, 0.668], ["Zr", 0.9971, 0.29, 0.9313], ["Ti", 0.8925, 0.5938, 0.8066], ["Zr", 0.5262, 0.177, 0.6923], ["O", 0.0037, 0.0035, 0.6693], ["O", 0.936, 0.151, 0.8918], ["Zr", 0.351, 0.866, 0.9328], ["O", 0.7973, 0.7358, 0.7261], ["Zr", 0.5183, 0.4292, 0.8779], ["O", 0.3764, 0.508, 0.7141], ["Zr", 0.4197, 0.7388, 0.7535], ["O", 0.7994, 0.8311, 0.916], ["N", 0.3863, 0.5124, 0.8474], ["Zr", 0.2685, 0.4044, 0.7525], ["Zr", 0.1362, 0.7428, 0.7482], ["O", 0.0311, 0.6366, 0.7117], ["O", 0.9798, 0.323, 0.7194], ["N", 0.2808, 0.9877, 0.7802], ["Zr", 0.2424, 0.1061, 0.8807], ["O", 0.0866, 0.8933, 0.7295], ["N", 0.1793, 0.3622, 0.9564], ["Zr", 0.6688, 0.9735, 0.6975], ["O", 0.0296, 0.9992, 0.9591], ["O", 0.1746, 0.8434, 0.9565], ["Ti", 0.2138, 0.3606, 0.8624], ["O", 0.9722, 0.4942, 0.7837], ["O", 0.4987, 0.5989, 0.9028], ["Zr", 0.9982, 0.8311, 0.6883], ["O", 0.6308, 0.1087, 0.725], ["N", 0.8428, 0.6634, 0.9564], ["O", 0.1631, 0.4285, 0.8983], ["N", 0.3442, 0.8594, 0.7293], ["O", 0.6721, 0.2611, 0.7788], ["N", 0.4957, 0.0074, 0.9599], ["Zr", 1.0, 0.8461, 0.9326], ["N", 0.6671, 0.7699, 0.7942], ["O", 0.3425, 0.5619, 0.7888], ["N", 0.2991, 0.6744, 0.6702]]}, "definitions": "The barrier for holes is the channel's valence edge less the insulator's, and that for electrons is the insulator's conduction edge less the channel's. By our own rule, the glass's valence edge passes over one filled level for every 20 anions, which in oxides usually puts it 0.2 to 0.7 eV under the highest, and with nitrogen can put it further. Its conduction edge passes over up to as many empty levels that are spread over fewer than ten atoms.", "run_times": ["r²SCAN and HSE06 on the channel's crystal (4 atoms): 11 s on 16 vCPUs (Intel Xeon).", "melt, quench and vibrations of the glass with PET-MAD, 6 runs (104 atoms): 777 to 2,066 s each on 4 vCPUs (AMD EPYC, Intel Xeon).", "r²SCAN relaxation of the glass in the DFT code, 6 runs (104 atoms): 247 to 752 s each on 16 vCPUs (AMD EPYC, Intel Xeon).", "levels of the glass in the DFT code, once with HSE06 and twice with dielectric-dependent PBE0, 6 runs (104 atoms): 214 to 901 s each on 16 vCPUs (AMD EPYC, Intel Xeon).", "melt and quench of the insulator on the channel with PET-MAD, 10 runs (285 atoms): 660 to 2,384 s each on 16 vCPUs (AMD EPYC, Intel Xeon).", "r²SCAN relaxation of the stack in the DFT code, 10 runs (375 atoms): 342 to 733 s each on 16 vCPUs (AMD EPYC, Intel Xeon)."]}